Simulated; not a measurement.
{"step": "a step that breaks O93–Hf137, O111–Hf160, O125–Hf202, O150–Hf197, Hf197–O198 and O211–H217 and forms O150–Hf202 and O181–H217, which the search gave in place of Hf–O + HF → Hf–F + H–O", "site": "one of the stack's own Hf–O bonds", "place": "1.8 Å into the amorphous HfO₂ from interface 1, the upper (001) face of Ge under HfO₂", "stack": "HfO₂ on Ge(001)", "model": "The clean cell has 215 atoms and is 11.4 × 11.4 Å in the plane. It repeats 15 Å of Ge and 13 Å of amorphous HfO₂, with no vacuum. The cell is a periodic stack of 15 Å of Ge(001), at its own r²SCAN lattice in the plane, and 13 Å of amorphous HfO₂, of about 10.0 g/cm³. The channel's two faces have 24 Ge–O and 4 Ge–H bonds, and 2 Ge–Ge between their own atoms. The film has just enough oxygen to close every shell. The learned potentials NEP89 and PET-MAD melted the film and cooled it over about 160 ps, with restraints that kept the faces' chosen bonds, the layers and a small dipole, and kept it from crystallising. It was chosen from several such quenches for a clean gap and a weak field in the channel, in r²SCAN. r²SCAN made and undid 12 defects in it, to let it settle, and relaxed its atoms and its period. A real interface has many local structures, and this is only one model.", "method": "Plane-wave PAW DFT in our DFT code, with waves that fade out about a cutoff of 510 eV and end at 561, the one k-point (¼, ¼, ¼) and 0.01 eV of Gaussian smearing. A model of springs sketched routes for this step, with its possible partners and the sides from which they meet. PET-MAD and another learned potential followed those, and proposed 2 routes. The meta-GGA r²SCAN took a single point at each one's top, and relaxed the ends of each, with all atoms free in a fixed lattice. It ran a climbing-image nudged elastic band of five inner images on 1 of them. The screened hybrid HSE06 then relaxed that route's ends and band again. The values in the double range-separated hybrid HISS are single points on HSE06's structures. The values in r²SCAN+rVV10 and the GGA RPBE are single points on r²SCAN's structures. The periodic images of each stage's fitted dipole are removed by this study's own model of layered dielectrics. Every functional's start, top and end were solved with a search for lower electronic states. This is one step at one site of one model, and another mechanism can be lower. The energies have no vibrations, tunnelling or temperature.", "known_errors": "Against 10 measured activation energies of H₂'s reaction with dangling bonds and of the H's loss, with zero-point terms, HSE06 was 0.35 eV off on average (16% of their size). That missed our marks, but beat predicting no change between like cases. The others' mean misses were: HISS 0.36 eV (17%), r²SCAN 0.39 eV (18%). At the Si and Ge of a channel, its barriers counted from H₂ in the gas were on average 0.33 eV too low (21%), and its energies to free an H atom 0.48 eV too high (18%). Some of the measured barriers count from H₂ dissolved in the oxide, which could move that first error by 0.1 eV (6%) either way. Those are all in Si, SiGe, SiC or SiO₂, and no other material's, passivant's or step's energy was checked. In 162 cases drawn at random, a wider search from another seed found a top over 0.1 eV lower in r²SCAN for 11, by up to 1.05 eV (65% of its barrier). In 124 cases, VASP's r²SCAN barrier on the same structures differed by 0.01 eV on average (0.9%).", "notes": ["The path was begun for the named step, so a more direct one between these ends can be much lower.", "In HSE06 and r²SCAN the step between the relaxed ends differs from its name, as O211–H217 also breaks, F216–H217 is parted at both ends, O181–H217 also forms and O93–H217 is parted at both ends.", "In HSE06 and r²SCAN no part of the molecule ends on the bond's own Hf137.", "In HSE06 and r²SCAN no part of the molecule ends on the bond's own O93.", "The two paths differ in whether O125–Hf202 changes, so some of the functionals' spread may come from that."], "conventions": "The reaction energy is the end's less the start's. Each is this route's own local minimum, with the reactants or the products side by side, and their lowest form can lie well under it. Atoms keep their numbers in the clean stack, but for added ones and the site's own H, which follow those, and z runs across the layers. Each near atom is given in one periodic image, so a bond may cross the cell's edge. An IAO charge is an atom's charge in our DFT code's intrinsic atomic orbitals.", "bonds_in_HSE06": {"broken": ["O93–Hf137", "O111–Hf160", "O125–Hf202", "O150–Hf197", "Hf197–O198", "O211–H217"], "formed": ["O150–Hf202", "O181–H217"]}, "barrier_eV": {"HSE06": 1.81, "HISS": 1.84, "r²SCAN": 1.85, "r²SCAN+rVV10": 1.89, "RPBE": 1.85}, "reverse_barrier_eV": {"HSE06": 2.41, "HISS": 2.54, "r²SCAN": 2.41, "r²SCAN+rVV10": 2.44, "RPBE": 2.23}, "reaction_energy_eV": {"HSE06": -0.6, "HISS": -0.7, "r²SCAN": -0.56, "r²SCAN+rVV10": -0.54, "RPBE": -0.39}, "eV over the neutral site alone and HF in the gas": {"start": {"HSE06": -1.38, "HISS": -1.53, "r²SCAN": -1.64, "r²SCAN+rVV10": -1.85, "RPBE": -0.84}, "top": {"HSE06": 0.43, "HISS": 0.31, "r²SCAN": 0.2, "r²SCAN+rVV10": 0.04, "RPBE": 1.01}, "end": {"HSE06": -1.98, "HISS": -2.23, "r²SCAN": -2.21, "r²SCAN+rVV10": -2.39, "RPBE": -1.23}}, "agreement_of_the_functionals": {"spread_of_the_barrier": "0.08 eV, or 4% of HSE06's barrier", "all_give_the_reaction_energy_one_sign": true}, "paths": {"HSE06": {"distance_along_it_angstrom": [0.0, 1.73, 3.28, 5.16, 7.34, 9.29, 11.04], "uncorrected_energy_eV": [0.0, 0.54, 1.25, 1.8, 1.2, -0.03, -0.6], "lengths_angstrom": {"O93–Hf137": [2.37, 2.4, 2.43, 2.5, 3.48, 3.77, 3.37], "O93–H217": [2.31, 2.44, 2.56, 1.35, 1.02, 1.03, 2.37], "O111–Hf160": [2.54, 2.88, 3.08, 3.07, 2.93, 2.75, 2.89], "O125–Hf202": [2.54, 2.54, 2.79, 2.9, 3.01, 3.07, 2.88], "Hf137–F216": [3.56, 3.17, 3.17, 3.01, 3.17, 3.62, 3.66], "O150–Hf197": [2.26, 2.27, 2.44, 3.15, 3.44, 3.31, 3.11], "O150–Hf202": [3.0, 2.79, 2.36, 2.28, 2.24, 2.29, 2.41], "O181–H217": [2.54, 2.96, 3.05, 2.62, 1.51, 1.46, 0.95], "Hf197–O198": [2.53, 2.74, 3.03, 3.34, 3.68, 3.45, 3.3], "O211–H217": [0.97, 0.97, 1.43, 2.15, 2.6, 2.78, 3.43], "F216–H217": [2.96, 1.92, 1.01, 1.05, 3.05, 4.75, 5.19]}}, "r²SCAN": {"distance_along_it_angstrom": [0.0, 2.12, 4.35, 5.81, 7.56, 9.18, 10.63], "uncorrected_energy_eV": [0.0, 1.26, 1.84, 1.61, 0.88, -0.1, -0.57], "lengths_angstrom": {"O93–Hf137": [2.38, 2.46, 2.46, 3.14, 3.79, 3.71, 3.38], "O93–H217": [2.33, 2.75, 1.45, 0.98, 1.05, 1.05, 2.4], "O111–Hf160": [2.55, 3.01, 3.04, 2.95, 2.78, 2.93, 2.89], "Hf137–F216": [3.55, 3.14, 3.01, 3.08, 3.31, 3.65, 3.65], "O150–Hf197": [2.27, 2.37, 3.1, 3.39, 3.5, 3.16, 3.11], "O150–Hf202": [3.0, 2.47, 2.3, 2.28, 2.32, 2.37, 2.44], "O181–H217": [2.57, 3.34, 2.61, 1.94, 1.44, 1.43, 0.96], "Hf197–O198": [2.56, 2.97, 3.3, 3.62, 3.69, 3.36, 3.31], "O211–H217": [0.97, 1.2, 2.14, 2.21, 2.73, 2.78, 3.45], "F216–H217": [2.9, 1.2, 1.02, 2.31, 3.97, 4.84, 5.22]}}}, "hydrogen's_vibrations_in_r²SCAN": {"moving_atoms_with_all_others_held": ["H217"], "harmonic_modes_per_cm": {"start": [672, 889, 3600], "top": [1047, 1261, 2038], "end": [264, 696, 3733]}, "note": "The top's unstable mode needs atoms that are held here, so it isn't among these, and the top's zero-point term keeps a mode too many.", "zero_point_energy_to_add_eV": {"barrier": {"H": -0.051, "D": -0.036}, "reverse_barrier": {"H": -0.022, "D": -0.015}, "reaction_energy": {"H": -0.029, "D": -0.021}}}, "rates": {"about": "Estimates as (kT/h) exp(−barrier/kT), with any zero-point term above, and with no entropy or tunnelling. They are for atoms that already lie as at that end, so the supply of a reactant isn't in them. A barrier under 0.15 eV has none, nor has a path with no top between its ends, or an end that is held or that lies over a dip. The isotope ratio is from the harmonic partition functions of the modes above. An error of 0.1 eV is a factor of 18 at 125 °C, and of 6 at 400 °C.", "forward at 125 °C": {"log10_per_second": {"HSE06": -9.3, "HISS": -9.7, "r²SCAN": -9.9, "r²SCAN+rVV10": -10.4, "RPBE": -9.9}, "spread_in_decades": 1.1, "rate_over_that_with_D_for_every_moving_H": 1.7}, "forward at 400 °C": {"log10_per_second": {"HSE06": 0.0, "HISS": -0.2, "r²SCAN": -0.3, "r²SCAN+rVV10": -0.6, "RPBE": -0.3}, "spread_in_decades": 0.6, "rate_over_that_with_D_for_every_moving_H": 1.4}, "reverse at 125 °C": {"log10_per_second": {"HSE06": -17.3, "HISS": -19.0, "r²SCAN": -17.3, "r²SCAN+rVV10": -17.7, "RPBE": -15.0}, "spread_in_decades": 4.0, "rate_over_that_with_D_for_every_moving_H": 1.5}, "reverse at 400 °C": {"log10_per_second": {"HSE06": -4.7, "HISS": -5.7, "r²SCAN": -4.7, "r²SCAN+rVV10": -5.0, "RPBE": -3.4}, "spread_in_decades": 2.3, "rate_over_that_with_D_for_every_moving_H": 1.4}}, "electrons_in_HSE06": {"gap of Ge, eV": 0.67, "start": {"iao_charges": {"F216": -0.53, "H217": 0.39, "O93": -0.8, "Hf137": 1.58}}, "top": {"iao_charges": {"F216": -0.52, "H217": 0.41, "O93": -0.8, "Hf137": 1.56}}, "end": {"iao_charges": {"F216": -0.53, "H217": 0.37, "O93": -0.82, "Hf137": 1.54}}}, "ends_in_HSE06": {"start": [{"atom": "F216", "bonds_angstrom": {"Hf122": 1.974}}, {"atom": "H217", "bonds_angstrom": {"O211": 0.965}}, {"atom": "O93", "bonds_angstrom": {"Ge82": 1.75, "Hf214": 2.177, "Hf137": 2.365}, "bond_angles_degrees": [103.1, 104.4, 144.1]}, {"atom": "Hf137", "bonds_angstrom": {"O172": 2.006, "O167": 2.053, "O115": 2.097, "O186": 2.099, "O211": 2.245, "O93": 2.365, "O89": 2.408}}], "end": [{"atom": "F216", "bonds_angstrom": {"Hf122": 1.973}}, {"atom": "H217", "bonds_angstrom": {"O181": 0.954}}, {"atom": "O93", "bonds_angstrom": {"Ge82": 1.718, "Hf214": 2.097}, "bond_angles_degrees": [147.6]}, {"atom": "Hf137", "bonds_angstrom": {"O172": 2.016, "O115": 2.018, "O167": 2.02, "O211": 2.067, "O186": 2.106, "O89": 2.462}}]}, "near_atoms_in_HSE06_angstrom": {"start": {"H217": [-0.34, 0.41, 0.85], "F216": [-2.65, -1.25, 0.07], "O93": [1.54, -0.49, -0.15], "O211": [0.05, 0.1, 1.68], "Ge82": [0.81, -0.84, -1.7], "O89": [-0.25, -2.12, -0.92], "Hf137": [0.58, -2.06, 1.33], "O181": [1.15, 2.27, -0.04], "Hf214": [2.18, 1.12, 1.18], "Hf197": [-1.25, 1.21, 3.09], "H94": [-2.02, 1.95, -0.47], "O115": [-1.3, -2.22, 2.24], "O174": [-1.57, 2.25, 1.34], "Hf203": [-0.01, 3.56, 1.01], "O146": [-2.8, 0.11, 2.54], "O186": [2.51, -2.78, 0.95], "O117": [3.86, -0.28, 1.14], "Ge81": [-1.58, -3.24, -1.5], "O172": [0.28, -4.03, 1.14], "O167": [1.04, -2.16, 3.33], "Ge86": [-4.2, -0.07, -1.92], "Hf122": [-3.37, -1.78, 1.83], "O98": [3.96, 1.89, -0.37], "O97": [-5.04, -0.24, -0.41], "O92": [-2.23, -4.03, -0.11], "Ge76": [2.34, 3.63, -3.17], "O150": [-2.64, 2.94, 3.53], "O125": [-3.07, -1.82, 4.27], "Hf202": [-4.21, 0.44, 4.04], "O198": [-2.63, 1.01, 5.2], "Hf160": [4.94, 1.12, 6.41], "O111": [3.17, 1.33, 8.21]}, "top, those over 0.1 Å from the start": {"H217": [0.0, 0.0, 0.0], "F216": [-1.03, 0.07, 0.22], "O93": [1.26, -0.4, -0.3], "O211": [0.82, 0.05, 1.98], "Ge82": [0.79, -0.94, -1.91], "O89": [-0.24, -2.23, -1.22], "Hf137": [0.7, -2.0, 1.54], "O181": [1.2, 2.33, -0.13], "Hf214": [2.3, 1.22, 1.07], "Hf197": [-0.94, 0.66, 2.7], "H94": [-1.89, 2.18, -0.55], "O115": [-1.28, -1.82, 2.24], "O174": [-1.43, 2.33, 1.64], "Hf203": [0.1, 3.56, 1.04], "O146": [-2.87, 0.2, 2.5], "O186": [2.58, -2.7, 1.03], "O117": [3.93, -0.26, 1.0], "Ge81": [-1.53, -3.36, -1.71], "O172": [0.34, -3.96, 1.19], "O167": [1.06, -2.24, 3.52], "Ge86": [-4.04, -0.04, -1.87], "Hf122": [-3.46, -1.76, 2.2], "O98": [4.06, 1.91, -0.45], "O97": [-4.56, -0.28, -0.21], "O92": [-2.12, -4.06, -0.25], "O150": [-2.99, 2.82, 3.71], "O125": [-3.15, -1.9, 4.23], "Hf202": [-4.08, 0.85, 4.07], "O198": [-2.69, 1.05, 5.51], "Hf160": [4.91, 1.22, 6.3], "O111": [2.85, 1.42, 8.56]}, "end, those over 0.1 Å from the start": {"H217": [1.08, 2.11, -1.05], "O93": [1.98, -0.05, -0.69], "O211": [0.51, -0.1, 1.51], "Ge82": [0.87, -0.79, -1.78], "O89": [-0.12, -2.03, -0.83], "Hf137": [0.58, -2.17, 1.53], "O181": [1.09, 2.33, -0.12], "Hf214": [2.26, 1.0, 1.1], "Hf197": [-0.81, 0.85, 2.75], "O115": [-1.27, -2.17, 2.33], "O174": [-1.56, 2.3, 1.5], "Hf203": [-0.08, 3.65, 1.07], "O146": [-2.65, 0.14, 2.6], "Ge81": [-1.46, -3.16, -1.45], "O172": [0.31, -4.14, 1.21], "O167": [1.09, -2.28, 3.48], "Hf122": [-3.37, -1.75, 1.94], "O92": [-2.13, -3.99, -0.1], "O150": [-2.96, 2.88, 3.7], "O125": [-3.03, -1.95, 4.31], "Hf202": [-4.02, 0.74, 4.04], "O198": [-2.65, 1.03, 5.48], "Hf160": [4.99, 1.15, 6.32], "O111": [3.0, 1.36, 8.41]}}, "run_times": ["r²SCAN relaxation in our DFT code (215 atoms): 202 s on 16 vCPUs (AMD EPYC).", "r²SCAN single point with a search for lower states in our DFT code (215 atoms): 225 s on 32 vCPUs (AMD EPYC).", "sketches of the reaction's routes from a model of springs: 4 s on 2 vCPUs (AMD EPYC).", "searches for saddles and their ends with a learned potential, and not DFT (217 atoms): 22 s on one shared H100.", "search of the reaction's routes with the learned potential PET-MAD (217 atoms): 615 s on 16 vCPUs (Intel Xeon).", "r²SCAN single point in our DFT code, 2 runs (217 atoms): 86 to 99 s each on 16 vCPUs (AMD EPYC, Intel Xeon).", "r²SCAN relaxation of a reaction's end in our DFT code, 4 runs (217 atoms): 226 to 663 s each on 16 vCPUs (AMD EPYC, Intel Xeon).", "r²SCAN elastic band in our DFT code (217 atoms): 94 s on one H100.", "r²SCAN single point with a search for lower states in our DFT code, 3 runs (217 atoms): 19 s each on one H100.", "HSE06 relaxation in our DFT code (215 atoms): 27 s on one H200.", "HSE06 single point with a search for lower states in our DFT code (215 atoms): 64 s on one H200.", "HSE06 relaxation of a reaction's end in our DFT code, 2 runs (217 atoms): 22 to 24 s each on one H100.", "HSE06 elastic band in our DFT code (217 atoms): 194 s on one H100.", "HSE06 single point with a search for lower states in our DFT code, 3 runs (217 atoms): 67 to 69 s each on one H100.", "HISS single point with a search for lower states in our DFT code, 3 runs (217 atoms): 85 to 88 s each on one H100.", "HISS single point with a search for lower states in our DFT code (215 atoms): 97 s on one H200.", "RPBE single point with a search for lower states in our DFT code, 3 runs (217 atoms): 13 s each on one H100.", "RPBE single point with a search for lower states in our DFT code (215 atoms): 189 s on 32 vCPUs (Intel Xeon).", "r²SCAN+rVV10 single point with a search for lower states in our DFT code, 3 runs (217 atoms): 15 to 16 s each on one H100.", "r²SCAN+rVV10 single point with a search for lower states in our DFT code (215 atoms): 372 s on 32 vCPUs (Intel Xeon).", "r²SCAN displacements of hydrogen in our DFT code, 3 runs (217 atoms): 527 to 561 s each on 16 vCPUs (AMD EPYC 9755)."]}